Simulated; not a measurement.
{"series": "Loss of a proton from Ca(II) with 1 × L, at a net charge of +2", "what_changes": "the ligand L", "about": "These values are gathered from the members' own records, and the series may have further members that aren't given here. A pair of members is compared in the methods that have both. The methods disagree on it if two put it in opposite orders, each by more than any stated margin, and it's otherwise too close to tell if one is within that margin. Signs are counted likewise. A percentage is null where the mean size is within the margin. Agreement between methods doesn't show that they're right.", "quantities": [{"quantity": "pKa, with 12 outer waters", "methods_and_checks": ["Single points in def2-TZVPD and SMD water, with any CCSD(T) in a local approximation (DLPNO) and near its basis limit, on B3LYP-D4's structures and vibrations of the lowest forms that a learned potential proposed, at 25 °C. Any CCSD(T) has ωB97M-V's outer waters. All methods share their arrangements, which scatter by about 6 kJ/mol a solute, so small differences between members may be chance. Against 183 pKa values of complexes and oxoacids that were measured, or follow from measured constants, ωB97M-V's values with 12 outer waters were 1.6 powers of ten off on average (26% of their mean size), with a mean error of −0.3. The other methods' average misses were: PBE0-D3(BJ) 2.2, r²SCAN-D4 2.6, CCSD(T) 2.1 (on 81). Between like-charged cases that differ only in the ion or the ligand, the 1548 changes were off by 55% of their measured mean size, and 90% of the 1221 of a power of ten or more had the right sign. Within one oxidation state, the 563 changes were off by 80% of their measured mean size, and 85% of the 362 of a power of ten or more had the right sign. The check of ωB97M-V, whose marks were 2 powers of ten, 50% and 85%, was missed. "], "members": [{"member": "ammonia", "note": "[Ca(NH₃)(H₂O)₇]²⁺ ⇌ [Ca(NH₃)(OH)(H₂O)₅]⁺ + H₂O + H⁺.", "ωB97M-V": 12.2, "PBE0-D3(BJ)": 9.1, "r²SCAN-D4": 8.9}, {"member": "hydroxylamine", "note": "[Ca(NH₂OH)(H₂O)₇]²⁺ ⇌ [Ca(NH₂OH)(OH)(H₂O)₆]⁺ + H⁺.", "ωB97M-V": 10.8, "PBE0-D3(BJ)": 9.5, "r²SCAN-D4": 9.3}], "agreement": {"margin": 0.5, "all methods": {"on_each_member's_sign": {"agree": 2, "disagree": 0}, "on_each_pair's_order": {"agree": 0, "disagree": 0, "too_close_to_tell": 1}}, "PBE0-D3(BJ) against ωB97M-V": {"on_each_member's_sign": {"agree": 2, "disagree": 0}, "on_each_pair's_order": {"agree": 0, "disagree": 0, "too_close_to_tell": 1}, "mean_difference": -2.2, "mean_absolute_difference_as_percent_of_the_mean_size": 19.1, "mean_absolute_difference_in_changes_between_members_as_percent_of_their_mean_size": 128.6}, "r²SCAN-D4 against ωB97M-V": {"on_each_member's_sign": {"agree": 2, "disagree": 0}, "on_each_pair's_order": {"agree": 0, "disagree": 0, "too_close_to_tell": 1}, "mean_difference": -2.4, "mean_absolute_difference_as_percent_of_the_mean_size": 20.9, "mean_absolute_difference_in_changes_between_members_as_percent_of_their_mean_size": 128.6}}}, {"quantity": "pKa, with no outer waters", "methods_and_checks": ["Single points in def2-TZVPD and SMD water, with any CCSD(T) in a local approximation (DLPNO) and near its basis limit, on B3LYP-D4's structures and vibrations of the lowest forms that a learned potential proposed, at 25 °C. Each species' form was chosen by ωB97M-V, allowing for outer waters, and so needn't be its lowest without them, or in another method. Against 184 pKa values of complexes and oxoacids that were measured, or follow from measured constants, ωB97M-V's values with no outer waters were 3.7 powers of ten off on average (61% of their mean size), with a mean error of −1.6. The other methods' average misses were: PBE0-D3(BJ) 3.7, r²SCAN-D4 3.6, LC-ωPBE-D3(BJ) 3.8, CCSD(T) 4.3 (on 98). Between like-charged cases that differ only in the ion or the ligand, the 1583 changes were off by 91% of their measured mean size, and 87% of the 1256 of a power of ten or more had the right sign. Within one oxidation state, the 564 changes were off by 118% of their measured mean size, and 85% of the 363 of a power of ten or more had the right sign. The check of ωB97M-V, whose marks were 2 powers of ten, 50% and 85%, was missed. "], "members": [{"member": "ammonia", "note": "[Ca(NH₃)(H₂O)₇]²⁺ ⇌ [Ca(NH₃)(OH)(H₂O)₄]⁺ + 2 H₂O + H⁺.", "ωB97M-V": 13.0, "PBE0-D3(BJ)": 14.7, "r²SCAN-D4": 14.9, "LC-ωPBE-D3(BJ)": 14.3}, {"member": "hydroxylamine", "note": "[Ca(NH₂OH)(H₂O)₇]²⁺ ⇌ [Ca(NH₂OH)(OH)(H₂O)₆]⁺ + H⁺.", "ωB97M-V": 9.8, "PBE0-D3(BJ)": 12.6, "r²SCAN-D4": 11.1, "LC-ωPBE-D3(BJ)": 12.9}], "agreement": {"margin": 0.5, "all methods": {"on_each_member's_sign": {"agree": 2, "disagree": 0}, "on_each_pair's_order": {"agree": 1, "disagree": 0}}, "PBE0-D3(BJ) against ωB97M-V": {"on_each_member's_sign": {"agree": 2, "disagree": 0}, "on_each_pair's_order": {"agree": 1, "disagree": 0}, "mean_difference": 2.25, "mean_absolute_difference_as_percent_of_the_mean_size": 19.7, "mean_absolute_difference_in_changes_between_members_as_percent_of_their_mean_size": 34.4}, "r²SCAN-D4 against ωB97M-V": {"on_each_member's_sign": {"agree": 2, "disagree": 0}, "on_each_pair's_order": {"agree": 1, "disagree": 0}, "mean_difference": 1.6, "mean_absolute_difference_as_percent_of_the_mean_size": 14.0, "mean_absolute_difference_in_changes_between_members_as_percent_of_their_mean_size": 18.8}, "LC-ωPBE-D3(BJ) against ωB97M-V": {"on_each_member's_sign": {"agree": 2, "disagree": 0}, "on_each_pair's_order": {"agree": 1, "disagree": 0}, "mean_difference": 2.2, "mean_absolute_difference_as_percent_of_the_mean_size": 19.3, "mean_absolute_difference_in_changes_between_members_as_percent_of_their_mean_size": 56.2}}}]}